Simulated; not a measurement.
{"formula": "Sr3ZnGa3", "space_group": "C2/m", "property": "orbital make-up of the electronic states", "method": {"name": "r²SCAN, with Löwdin's projections of the states", "program": "our DFT code", "known_error": "In our tests on 61 crystals, our DFT code and VASP agreed within 0.05 eV on a centre and 1 point on a share nine times in ten, but another choice of orbitals often changes a share by 10 to 60% of itself, and typically moves a centre by 0.1 eV, or by 0.3 for an early metal's d and 0.7 for a metal's p."}, "notes": ["Our DFT code projects the states on free atoms' orbitals, made orthogonal by Löwdin's method, and our own script averages over energy, so counts and shares are approximate.", "A shell's centre is the mean energy of the middle 80% of its filled states, over all its element's atoms, and its marks are the means around their 10% and 90% points. Its count includes its share of the bonds, so a formally empty shell has one too.", "In our tests against measurement (in arXiv:1505.05245 and arXiv:2007.11150), r²SCAN put the d states of Zn and Cd 1.6 to 3.2 eV too high.", "Energies are from the Fermi level, and states are counted down to −17 eV. A shell may have gaps between its marks, so its centre is a mean and needn't be a level. Weight in a distant band can pull a mark far out, and the centre too.", "Densities of states are of both spins, and are converged to about 5%, except beside narrow peaks and in dips. Those at the Fermi level are averaged over about 0.1 eV, so beside a steep edge they take in its tail.", "The rest of the states lies in shells that aren't named, such as most elements' outer s, or in no orbital, as between the atoms. Most metals' empty p shells aren't projected on, so their neighbours' counts and shares take in part of that weight.", "The empty d shell of Sr is projected on for the shares, and not for the counts.", "The d shell of Sr is wide enough to take in part of the neighbours' states, so its weight at the Fermi level can be too high."], "caution": "The crystal's structure or ground state is in some doubt; see the notes after the results.", "values": {"filled_shells": {"Zn 3d": {"electrons_per_atom": 10.0, "centre_eV": -7.21, "lower_mark_eV": -7.4, "upper_mark_eV": -7.0}, "Ga 4s": {"electrons_per_atom": 1.5, "centre_eV": -5.92, "lower_mark_eV": -7.7, "upper_mark_eV": -2.6}, "Ga 4p": {"electrons_per_atom": 3.0, "centre_eV": -1.54, "lower_mark_eV": -4.9, "upper_mark_eV": -0.2}}, "states_at_the_fermi_level_per_eV_per_atom": 0.64, "mean_states_per_eV_per_atom_in_ranges_from_the_fermi_level": {"−1.5 to 0 eV": 0.64, "−0.3 to 0 eV": 0.72, "0 to 0.3 eV": 0.61, "0 to 1.5 eV": 0.5}, "shares_at_the_fermi_level_percent": {"Ga 4p": 53, "Sr 4d": 37, "Ga 4s": 1, "the rest": 8}, "states_at_the_fermi_level_per_eV_per_atom_of_its_element": {"Sr 4d": 0.55, "Zn 3d": 0.012, "Ga 4s": 0.021, "Ga 4p": 0.8}}, "structure": {"cell": {"a": 11.264, "b": 4.737, "c": 15.689, "beta": 112.02}, "sites": [["Sr", "4i", 0.0537, 0, 0.3879], ["Sr", "4i", 0.1051, 0, 0.9228], ["Sr", "4i", 0.26, 0, 0.2322], ["Zn", "4i", 0.2445, 0, 0.6067], ["Ga", "4i", 0.3736, 0, 0.4586], ["Ga", "4i", 0.4035, 0, 0.9214], ["Ga", "4i", 0.4421, 0, 0.769]], "relaxed_in": "r²SCAN", "starting_structure": "a guess, made by putting other elements into a known structure and scaling its cell"}, "ground_state": {"method": "r²SCAN", "program": "our DFT code", "energy_above_hull_meV_per_atom": 33, "magnetic_order": "none"}, "notes_on_the_results": {"notes": ["Within 1.5 eV of the Fermi level the density of states, per eV and atom and averaged over about 0.1 eV, is highest (0.77) at −0.35 eV. It stays above half of that from −1.78 to +0.47 eV, which reaches beyond those 1.5 eV. Within 1.5 eV of the Fermi level it is lowest (0.23) at +0.80 eV.", "The remaining notes are on the crystal's structure and ground state.", "The crystal's relaxation moved far from the starting structure."]}, "run_times": {"this_property": ["Our DFT code, r²SCAN single point with density of states, 2 runs (14 atoms, 8×8×8 k-mesh, 15×15×15 k-mesh for the density of states): 9.5 to 14 min each on 16 vCPUs.", "Of these, the runs added for the analysis of the shells (methods run: r²SCAN) used 3.7 vCPU-hours.", "Of these, the runs added for the analysis of the Fermi level (methods run: r²SCAN) used 2.5 vCPU-hours.", "A calculation may also rest on runs that weren't added for it."]}}